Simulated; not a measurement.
{"formula": "ScF3", "space_group": "P6/mmm", "property": "effective masses", "method": {"name": "r²SCAN without spin–orbit coupling or phonons, as the bare bands' conductivity masses, averaged over each edge's carriers at 300 K", "program": "The DFT code and BoltzTraP2 26.3.1", "known_error": "We have no test on bands as narrow as its holes', whose masses depend strongly on the functional, and whose real carriers often hop as small polarons, while in our tests the electrons' masses of 12 semiconductors were 8% off HSE06's."}, "notes": ["A carrier's mass is the harmonic mean over directions.", "The distance to the next band is the least at one k-point, among the states within 0.1 eV of the edge.", "The remaining notes are on the crystal's structure and ground state.", "A real form can lie above another if it is made at high pressure or temperature. DFT can also misrank two forms, as r²SCAN puts rutile above anatase, and hcp Co above bcc.", "The gap of a halide in r²SCAN is typically 25 to 35% too narrow, by our tests."], "values": {"electron_mass_mₑ": 2.3, "electron_masses_by_direction_mₑ": {"in the ab plane": 4.2, "along c": 1.2}, "electron_density_of_states_mass_mₑ": 3.9, "effective_density_of_conduction_states_at_300_K_per_cm3": 2e+20, "conduction_bottom_at": "Γ", "distance_to_the_next_conduction_band_eV": 0.04, "hole_mass_mₑ": 4.1, "hole_masses_by_direction_mₑ": {"in the ab plane": 6.4, "along c": 2.4}, "hole_density_of_states_mass_mₑ": 11, "effective_density_of_valence_states_at_300_K_per_cm3": 9.7e+20, "valence_top_at": "A", "distance_to_the_next_valence_band_eV": 0.0}, "structure": {"cell": {"a": 7.832, "c": 4.031}, "sites": [["Sc", "3f", 0.5, 0, 0], ["F", "3g", 0.5, 0, 0.5], ["F", "6l", 0.2141, 0.4282, 0]], "relaxed_in": "r²SCAN", "starting_structure": "a measured one from the Crystallography Open Database"}, "ground_state": {"method": "r²SCAN", "program": "dft", "energy_above_hull_meV_per_atom": 9, "magnetic_order": "none"}, "notes_on_the_results": {"notes": ["Two bands meet at the valence top.", "The remaining notes are on the crystal's structure and ground state.", "The crystal lies 9 meV per atom above another structure of this formula, a measured one (COD 4127282) in space group Pm-3m."]}, "run_times": {"this_property": ["r²SCAN single point with band energies, 2 runs (12 atoms, 54 k-points): 9 s (bands at 1 k-point) and 10 s (bands at 36 k-points) on 4 vCPUs.", "r²SCAN single point with band energies, 4 runs (12 atoms, 54 k-points): from 8 s (bands at 159 k-points) to 12 s (bands at 320 k-points) on 16 vCPUs (AMD EPYC), summing to 38 s.", "BoltzTraP2, band interpolation and Boltzmann transport (12 atoms, 13 bands, 345 irreducible k-points): 7 s on 4 vCPUs (AMD EPYC).", "Together these used 12 vCPU-minutes."]}}